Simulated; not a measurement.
{"formula": "Ti5CrIr4", "space_group": "P4/mmm", "property": "magnetic ground state among collinear orders", "method": {"name": "r²SCAN", "program": "dft", "known_error": "On metals of V to Ni other than oxides and halides in our tests, it told rightly whether a magnet has a net moment or is an antiferromagnet in 82 of 96, made strong magnets' net moments 14% too large on average, and gave moments to 13 of 22 that have no magnetic order. Its competing phases and elements may have used any of our builds. Put on one zero, their energies agreed within 0.13 meV per atom in nine of ten, but about one magnetic run in fifty ended in another state."}, "notes": ["The moments are spins alone, and a site's is that within a sphere whose radius is about 0.4 of its atom's shortest bond.", "A label such as Ti3 counts that element's sites, in the structure's order.", "The values with spin–orbit coupling rest on a further run, with no atom moved and the spins started along c. All the others leave it out.", "r²SCAN puts the magnetic metals Cr, Fe and Co too low in energy beside many of their compounds, so one that has been made can seem unstable, most of all where that element is among its competing phases.", "Plain r²SCAN's moments in the antiferromagnetic metals that we tested were about right where the measured ones are large, but 1 to 2 μB too high where those are about 2 μB or less. Plain r²SCAN also gives moments, small or large, to many metals that have no magnetic order."], "caution": "Some of these results are doubtful; see the notes after them.", "structure": {"cell": {"a": 3.117, "c": 15.115}, "sites": [["Ti", "1a", 0, 0, 0], ["Ti", "2g", 0, 0, 0.2011], ["Ti", "2g", 0, 0, 0.4057], ["Cr", "1d", 0.5, 0.5, 0.5], ["Ir", "2h", 0.5, 0.5, 0.0995], ["Ir", "2h", 0.5, 0.5, 0.2986]], "relaxed_in": "r²SCAN", "starting_structure": "a calculated one from the Alexandria database"}, "values": {"magnetic_order": "antiferromagnetic", "kind_of_order_is_decided_in_this_method": false, "net_moment_μB_per_formula_unit": 0.0, "site_moments_μB": {"Ti3": [0.29, -0.29], "Cr": [1.12, -1.12]}, "with_spin_orbit": {"sizes_of_spin_moments_μB": {"Ti": {"from": 0.0, "to": 0.29}, "Cr": 1.1, "Ir": {"from": 0.09, "to": 0.27}}}, "without_it_on_the_same_k_points": {"sizes_of_spin_moments_μB": {"Ti": {"from": 0.0, "to": 0.29}, "Cr": 1.1, "Ir": {"from": 0.12, "to": 0.31}}}, "list_of_orders": [{"order": "the ground state's order (spins opposed in none of the Cr–Cr pairs at 3.12 Å and all at 15.11 Å)", "energy_meV_per_magnetic_atom": -3.2}, {"order": "spins opposed in none of the Cr–Cr pairs at 3.12 Å and half at 15.11 Å", "energy_meV_per_magnetic_atom": -0.9}, {"order": "parallel spins", "energy_meV_per_magnetic_atom": 0}, {"order": "spins opposed in 1/4 of the Cr–Cr pairs at 3.12 Å and none at 15.11 Å (0.7 μB on Cr)", "energy_meV_per_magnetic_atom": 42}]}, "ground_state": {"method": "r²SCAN", "program": "dft", "energy_above_hull_meV_per_atom": 84}, "notes_on_the_results": {"notes": ["A second start reached a lower form with another magnetic state, so the kind of order isn't decided.", "By their coarse meshes of k-points, the list's energies can be several meV off.", "Started from a learned potential's guess instead, DFT relaxes the crystal into another form, with space group P4/mmm and 14.70 Å³ per atom, which is 26 meV per atom lower, and which the energy above the hull doesn't count. That form is ferromagnetic, with moments of up to 1.40 μB within atomic spheres.", "The magnetic order is undecided, since the lowest states are too close to rank with confidence. The values are for one of them. Spins are parallel out to 13.94 Å, and opposed in all of the Cr–Cr pairs at 15.12 Å and in all at 15.43 Å. The spins form alternating (001) layers, 15.1 Å apart.", "This is the lowest state found from 14 collinear starts. The list's distances and energies, per Cr, are from rougher runs with fewer k-points, on the structure relaxed from parallel spins. With the two compared states relaxed and with the full k-points, this state lies 2.1 meV per Cr below the state whose large Cr spins are parallel. The list leaves out further states, from +52 up."]}}